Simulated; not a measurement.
{"formula": "SnBr4", "space_group": "P2_1/c", "property": "relaxed structure and formation energy", "method": {"name": "r²SCAN+rVV10", "program": "dft", "known_error": "On crystals of molecules or chains in our tests, it missed measured formation enthalpies by 0.07 eV per atom and volumes by 3% on average. Its competing phases and elements may have used any of our builds. Put on one zero, their energies agreed within 0.13 meV per atom in nine of ten, but about one magnetic run in fifty ended in another state."}, "notes": ["A learned potential took the relaxation's first steps, and DFT finished it. No distortion of lower symmetry was looked for, except any that an order of spins or orbitals brings, so the crystal may be unstable against one.", "The values with spin–orbit coupling rest on a further run, with no atom moved. All the others leave it out.", "The hull is built from a list of measured and predicted phases of these elements, in the same method. Most of those were relaxed by a learned potential and then loosely by DFT, which in a few left the potential's cell as it was.", "The cohesive energy is relative to free atoms, and not to free molecules.", "A label such as Br1 counts that element's sites, in the structure's order.", "In a crystal of molecules, the gap in r²SCAN+rVV10 was typically 35 to 45% narrower than by G₀W₀ in our tests.", "With spin–orbit coupling a gap in r²SCAN+rVV10 is usually too narrow, so it needn't be nearer the real one than the gap without."], "caution": "Some of these results are doubtful; see the notes after them.", "structure": {"cell": {"a": 10.202, "b": 6.887, "c": 10.314, "beta": 101.89}, "sites": [["Sn", "4e", 0.2528, 0.08, 0.1292], ["Br", "4e", 0.0632, 0.5879, 0.6932], ["Br", "4e", 0.187, 0.0842, 0.5676], ["Br", "4e", 0.3126, 0.5907, 0.4409], ["Br", "4e", 0.4445, 0.0767, 0.3178]], "relaxed_in": "r²SCAN+rVV10", "before_relaxation": {"source": "a measured one from the Crystallography Open Database", "space_group": "P2_1/c", "cell": {"a": 10.59, "b": 7.1, "c": 10.66, "beta": 103.58}, "sites": [["Sn", "4e", 0.25, 0.077, 0.13], ["Br", "4e", 0.076, 0.58, 0.695], ["Br", "4e", 0.183, 0.1, 0.573], ["Br", "4e", 0.305, 0.58, 0.449], ["Br", "4e", 0.429, 0.077, 0.312]]}}, "values": {"formation_energy_eV_per_atom": -0.744, "energy_above_hull_meV_per_atom": 0, "cohesive_energy_eV_per_atom": 2.62, "band_gap_eV": 2.9, "gap_is_direct": true, "least_direct_gap_eV": 2.9, "density_g_per_cm3": 4.11, "volume_Å3_per_atom": 35.46, "magnetic_order": "none", "formation_energy_with_spin_orbit_eV_per_atom": -0.741, "band_gap_with_spin_orbit_eV": 2.76, "least_direct_gap_with_spin_orbit_eV": 2.76, "dimensions_of_bonding": 0, "is_polar": false, "nearest_neighbours_Å": {"Sn–Br": 2.45}, "neighbours": {"Sn": "4 Br (2 at 2.45 and 2 at 2.46 Å) [SnBr₄ tetrahedron]", "Br1": "1 Sn at 2.46 Å", "Br2": "1 Sn at 2.45 Å", "Br3": "1 Sn at 2.45 Å", "Br4": "1 Sn at 2.46 Å"}, "lowest_mixture_of_other_formulas": [{"formula": "SnBr3", "space_group": "C2/m", "share_of_atoms": 0.571, "formation_energy_eV_per_atom": -0.688, "structure_is_by_analogy": true}, {"formula": "Sn2Br13", "space_group": "P-1", "share_of_atoms": 0.429, "formation_energy_eV_per_atom": -0.455, "structure_is_from": "Alexandria"}], "energy_above_that_mixture_meV_per_atom": -156}, "measured": ["Measured at an unlisted temperature: a = 10.590 Å, b = 7.100 Å, c = 10.660 Å and β = 103.58° (Brand and Sackmann, Acta Crystallographica 16, 446, 1963; COD 2310751). The relaxed volume is 9.0% smaller. In the measured cell, the relaxed fractional coordinates put every atom within 0.17 Å of its measured place. One Sn atom's 4 nearest Br in the measured crystal lie at a mean of 2.40 Å, and in the relaxed one the same atoms lie at a mean of 2.46 Å. Either the calculation or the measurement may be at fault, since published coordinates are often much less sure than the cell.", "The measured melting point is 304 K (quoted by WebElements).", "The measured enthalpy of sublimation is 63.8 kJ/mol (quoted by Azaden et al., Small Science, 2025).", "Measured: cohesive energy 2.28 eV per atom (heats of formation).", "Measured: density 3.7 g/cm³ (298 K).", "Measured: formation enthalpy -377 kJ/mol (298 K).", "Measured: formation enthalpy -90.2 kcal/mol (298 K).", "Measured: formation enthalpy -377.4 kJ/mol (monoclinic).", "Measured: volume 38.96 Å³/atom (diffraction)."], "notes_on_the_results": {"notes": ["Its volume ends 9% smaller than in the measured structure from which it began. The calculation leaves out thermal and zero-point expansion.", "The strongest bonds, judged by their lengths, form separate SnBr₄ groups, and the shortest contact between those is Br–Br at 3.84 Å.", "The formation energy is relative to grey Sn and solid Br₂.", "Another structure of this formula, one built by analogy with a form of GeBr₄, in space group Pa-3, lies 1 meV per atom below the crystal, which counts as a tie, and has nearly the same volume.", "No moments survive from a start with parallel spins.", "The band gap is direct, at Γ."]}, "run_times": {"relaxation_and_ground_state": ["r²SCAN+rVV10 single point (20 atoms, 18 k-points, spin-polarised): 10 s on 16 vCPUs (AMD EPYC).", "r²SCAN+rVV10 single point (20 atoms, 12 k-points): 7 s on 4 vCPUs (Intel Xeon 6975P-C).", "r²SCAN+rVV10 relaxation, 2 runs (20 atoms): 15 s (18 k-points, 7 steps) and 16 s (54 k-points, 2 steps) on 16 vCPUs.", "r²SCAN+rVV10 single point with band energies, 2 runs (20 atoms, 18 k-points): 12 s (bands at 5 k-points) and 30 s (bands at 50 k-points) on 4 vCPUs (AMD EPYC 9R45).", "r²SCAN+rVV10+SOC single point with band energies (20 atoms, 12 k-points, bands at 12 k-points): 67 s on 4 vCPUs (Intel Xeon 6975P-C).", "r²SCAN+rVV10+SOC single point with band energies (20 atoms, 12 k-points, with a search for the band edges over many further k-points): 27 s on 16 vCPUs (AMD EPYC).", "Together these used 26 vCPU-minutes."]}}